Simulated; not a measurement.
{"material": "amorphous SiO₂/largely crystalline HfO₂ with an oxide layer of 75% Ge and 25% Pa", "family": "dipole layers between amorphous silica and largely crystalline hafnia", "design": {"dopant": "Pa", "codopant": "Ge", "share": 75}, "added_cations_1e14_per_cm2": {"Ge": 5.44, "Pa": 1.81}, "method": "Learned potentials made this structure. NEP89 quenched the two films, and PET-MAD relaxed them, and then, with every mass set to 25 u, melted the middle of the stack at 5000 K, held it at 3200 K for 4.5 ps, cooled it to 1400 K in 9 ps and then to 100 K, and relaxed it. r²SCAN at 500 eV (PAW, Γ point, dipole correction) then relaxed it for up to 12 steps, towards 0.12 eV/Å. Atoms tagged 0 stayed where the potentials put them, and those tagged 2 moved as one body. The undoped stacks' and crystalline oxides' values were calculated beforehand in the DFT code, with the same PAW files. A threshold shift is the vacuum step of a blank, which is the same stack with a layer of HfO₂, less this stack's.", "check_against_measurements": "This method missed its check: for six elements, differences between mean shifts were 0.32 V off, where 0.25 was allowed and predicting no change gives 0.44. That supports a large change's direction, and not its size. The other quantities are unchecked. No measured shift was compared for Ge. No measured shift was compared for Pa.", "limits": "There is no silicon channel, gate metal or fixed charge, and the layer was put at the interface by hand. The potentials have no explicit long-range electrostatics. PET-MAD's energies favour large dipoles more than r²SCAN's do, so it probably exaggerates differences between layers. The slab's free faces can set its gap. The melt's height is fixed by an assumed volume for each oxide, which the added thickness mostly repeats.", "note": "This is one small glass. Its step scatters from glass to glass by 0.6 to 1.2 V, depending on the layer, so only the mean of many is a prediction. A state's shares are as the DFT code divides it among the atoms, and another division would give other shares.", "zero_of_the_shifts": "The blank only adds HfO₂ to HfO₂, which should shift nothing, yet its vacuum step lies 0.26 ± 0.05 V from that of the stack with no layer, for an unknown cause. So the zero of these shifts is unsure by about that much, and those from the blank were mostly more negative than the measured ones. This layer's mean shift is negative from the blank and positive from the stack with no layer, so the calculation doesn't show which way it moves a threshold.", "threshold_shift_of_all_cells_V": {"mean": -0.126, "standard_error": 0.066, "cells": 125, "mean_from_the_stack_with_no_layer": 0.135}, "r2SCAN": {"vacuum_step_hafnia_less_silica_eV": -1.185, "slab_gap_eV": 3.19, "highest_filled_state_shares": {"Si": 0.0, "O": 0.94, "Hf": 0.03, "Ge": 0.01, "Pa": 0.01}, "lowest_empty_state_shares": {"Si": 0.0, "O": 0.09, "Hf": 0.0, "Ge": 0.0, "Pa": 0.9}, "threshold_shift_V": -0.323, "largest_force_left_eV_per_angstrom": 0.065, "dopants": {"Ge": {"effective_coordination_number": 4.13, "oxygen_bond_angstrom": 1.768, "share_of_its_oxygens_on_Si": 0.3, "share_of_its_oxygens_on_Hf": 0.48}, "Pa": {"effective_coordination_number": 4.72, "oxygen_bond_angstrom": 2.13, "share_of_its_oxygens_on_Si": 0.4, "share_of_its_oxygens_on_Hf": 0.3}}, "Si_O_Si_bridges": 41, "oxygens_on_one_Si": 14, "O_O_bonds": 0}, "structure_from_the_learned_potentials": {"cell_angstrom": [10.5, 10.5, 30.0], "elements": "Si O O O O O O Si O Si O O Si O Si Si O O O O O O O Si O Si Si Si O Si O O Si O Si O O O Si Si O O O O O O Si Si O O O O O O Si Si O O O O O Si Si O O O O Si O Si O Si O Hf Hf O Hf Hf Hf O O Hf Hf O O Hf Hf O Hf O O O O O O O Hf O Hf Hf O O O Hf O O O O O O Hf O O Hf O O O Hf O O O Hf O O O Hf O Hf O O O O O O O Hf Hf O Hf Hf O O O O O O O O O O Ge Ge O Ge O Ge Ge O O O O Ge O O Pa O O Pa O", "tags": "0001010101010001011001101010100111000001011010011110001100101100101111101222212122212212112121222111122122112211111112222221122111212121122121111111111111111111111111111", "positions_angstrom": [[4.192, 7.309, 6.614], [10.113, 2.678, 7.29], [5.676, 0.878, 5.492], [5.309, 2.101, 12.239], [7.445, 2.252, 6.997], [3.155, 6.997, 12.057], [2.158, 2.069, 6.768], [6.076, 8.393, 12.349], [2.629, 6.923, 6.386], [1.645, 1.566, 12.844], [1.363, 6.406, 8.715], [2.338, 4.936, 10.818], [7.486, 5.762, 8.948], [6.693, 7.176, 8.835], [5.198, 10.013, 6.311], [8.099, 0.374, 10.084], [8.448, 8.192, 6.747], [7.748, 5.253, 10.463], [9.07, 5.1, 12.872], [10.499, 6.681, 6.347], [5.989, 3.708, 5.624], [1.623, 1.484, 11.232], [9.185, 7.153, 14.384], [3.377, 1.341, 7.564], [10.221, 8.507, 12.438], [1.363, 6.176, 7.087], [8.872, 8.327, 13.301], [5.959, 2.256, 6.374], [5.952, 10.016, 12.708], [1.162, 3.162, 7.45], [6.44, 9.789, 7.332], [7.876, 1.774, 13.849], [1.246, 4.899, 9.673], [8.899, 0.351, 11.506], [8.837, 1.728, 7.595], [5.156, 6.067, 6.255], [8.263, 9.516, 9.15], [6.666, 4.734, 7.994], [5.213, 7.354, 9.452], [8.816, 4.797, 17.185], [4.788, 8.552, 5.708], [4.609, 5.893, 15.849], [4.661, 5.962, 10.092], [4.737, 2.256, 7.474], [3.968, 0.162, 11.19], [1.644, 3.34, 9.006], [6.424, 5.077, 6.4], [5.446, 0.63, 11.606], [6.511, 0.621, 10.394], [6.547, 8.089, 16.254], [8.045, 3.423, 17.557], [8.926, 6.031, 8.265], [8.643, 1.626, 9.202], [3.774, 10.405, 6.98], [4.383, 3.159, 13.041], [8.975, 4.595, 11.328], [4.245, 7.67, 8.212], [7.83, 5.786, 5.9], [5.416, 8.26, 10.836], [1.404, 4.589, 6.764], [5.38, 7.645, 13.622], [8.671, 5.628, 14.371], [8.938, 6.659, 6.754], [8.978, 0.225, 6.982], [1.827, 9.451, 10.541], [2.813, 1.052, 9.061], [10.318, 4.87, 10.443], [2.538, 0.396, 10.457], [2.043, 0.108, 13.439], [3.668, 5.652, 11.338], [8.683, 3.024, 11.456], [8.029, 9.513, 7.54], [5.268, 0.73, 15.55], [9.5, 1.528, 24.081], [4.252, 9.361, 22.98], [0.754, 7.922, 24.505], [6.001, 1.526, 24.082], [0.6, 3.194, 19.097], [9.5, 6.777, 24.08], [4.239, 9.506, 20.852], [2.502, 8.245, 22.688], [7.75, 9.364, 22.984], [2.502, 6.774, 24.077], [4.19, 4.315, 20.853], [0.748, 5.482, 24.447], [0.751, 4.111, 22.979], [9.394, 5.98, 20.315], [7.746, 5.484, 24.454], [2.587, 0.403, 20.306], [7.502, 6.876, 20.344], [7.752, 2.676, 24.507], [5.919, 9.309, 18.866], [6.002, 2.997, 22.692], [2.505, 6.922, 18.819], [7.753, 7.926, 24.508], [4.251, 7.922, 24.506], [7.75, 4.114, 22.982], [2.486, 3.997, 18.993], [7.29, 7.733, 18.243], [5.96, 0.172, 20.352], [7.845, 10.034, 20.787], [2.502, 2.994, 22.687], [4.249, 2.673, 24.506], [4.118, 8.14, 19.237], [7.746, 0.235, 24.456], [9.489, 0.275, 22.497], [0.717, 0.054, 15.857], [4.847, 3.064, 17.167], [0.754, 2.673, 24.505], [2.497, 0.27, 22.495], [2.425, 5.606, 20.364], [6.429, 1.796, 19.31], [4.159, 6.844, 20.764], [4.355, 2.986, 19.195], [5.536, 6.792, 18.622], [9.312, 7.644, 19.008], [0.15, 2.016, 13.303], [0.752, 9.361, 22.979], [9.5, 8.249, 22.692], [5.997, 0.274, 22.496], [0.748, 0.232, 24.449], [4.251, 4.112, 22.979], [2.498, 5.52, 22.495], [3.164, 1.399, 18.369], [0.978, 1.623, 20.313], [6.002, 6.774, 24.081], [5.995, 5.523, 22.494], [5.874, 5.712, 20.389], [0.719, 9.603, 20.839], [0.706, 6.855, 20.567], [4.252, 0.231, 24.452], [9.112, 2.251, 19.677], [6.002, 8.247, 22.692], [4.268, 1.523, 20.621], [9.489, 5.524, 22.495], [7.21, 0.382, 15.044], [9.658, 0.434, 20.393], [9.501, 2.998, 22.692], [2.502, 1.525, 24.079], [0.781, 8.258, 19.032], [4.251, 5.48, 24.45], [8.391, 0.613, 16.588], [7.878, 4.32, 20.709], [0.629, 4.382, 20.827], [4.38, 4.586, 12.304], [9.911, 4.881, 18.485], [3.178, 9.652, 16.279], [7.636, 7.947, 12.275], [10.121, 10.195, 18.541], [5.074, 3.392, 14.473], [1.579, 8.973, 15.962], [5.945, 6.87, 15.151], [8.354, 9.561, 14.175], [7.564, 3.161, 19.251], [9.33, 4.793, 15.628], [10.063, 0.675, 17.048], [4.349, 4.162, 15.883], [2.514, 9.447, 18.943], [7.058, 5.633, 14.566], [7.863, 6.054, 17.39], [2.873, 2.558, 13.265], [9.061, 1.759, 12.584], [6.023, 4.211, 19.094], [2.758, 3.344, 15.858], [3.355, 1.285, 16.207], [1.749, 8.03, 14.5], [0.341, 2.198, 17.381], [1.832, 8.597, 12.518], [0.709, 8.012, 17.06]]}, "structure_after_r2SCAN": {"cell_angstrom": [10.5, 10.5, 30.0], "elements": "Si O O O O O O Si O Si O O Si O Si Si O O O O O O O Si O Si Si Si O Si O O Si O Si O O O Si Si O O O O O O Si Si O O O O O O Si Si O O O O O Si Si O O O O Si O Si O Si O Hf Hf O Hf Hf Hf O O Hf Hf O O Hf Hf O Hf O O O O O O O Hf O Hf Hf O O O Hf O O O O O O Hf O O Hf O O O Hf O O O Hf O O O Hf O Hf O O O O O O O Hf Hf O Hf Hf O O O O O O O O O O Ge Ge O Ge O Ge Ge O O O O Ge O O Pa O O Pa O", "tags": "0001010101010001011001101010100111000001011010011110001100101100101111101222212122212212112121222111122122112211111112222221122111212121122121111111111111111111111111111", "positions_angstrom": [[4.192, 7.309, 6.614], [10.113, 2.678, 7.29], [5.676, 0.878, 5.492], [5.358, 2.126, 12.215], [7.445, 2.252, 6.997], [3.157, 6.988, 12.041], [2.158, 2.069, 6.768], [6.098, 8.41, 12.305], [2.629, 6.923, 6.386], [1.661, 1.561, 12.815], [1.363, 6.406, 8.715], [2.354, 4.928, 10.8], [7.486, 5.762, 8.948], [6.693, 7.176, 8.835], [5.198, 10.013, 6.311], [8.114, 0.372, 10.079], [8.448, 8.192, 6.747], [7.749, 5.24, 10.454], [9.097, 5.116, 12.832], [10.499, 6.681, 6.347], [5.989, 3.708, 5.624], [1.615, 1.465, 11.208], [9.157, 7.169, 14.345], [3.377, 1.341, 7.564], [10.256, 8.471, 12.392], [1.363, 6.176, 7.087], [8.89, 8.33, 13.241], [5.959, 2.256, 6.374], [5.988, 10.034, 12.697], [1.162, 3.162, 7.45], [6.44, 9.789, 7.332], [7.877, 1.774, 13.806], [1.253, 4.898, 9.662], [8.927, 0.347, 11.49], [8.837, 1.728, 7.595], [5.156, 6.067, 6.255], [8.263, 9.516, 9.15], [6.666, 4.734, 7.994], [5.213, 7.354, 9.452], [8.708, 4.818, 17.098], [4.788, 8.552, 5.708], [4.584, 5.917, 15.749], [4.674, 5.962, 10.088], [4.737, 2.256, 7.474], [3.996, 0.192, 11.191], [1.644, 3.34, 9.006], [6.424, 5.077, 6.4], [5.478, 0.652, 11.594], [6.528, 0.621, 10.378], [6.514, 8.14, 16.14], [7.928, 3.444, 17.441], [8.926, 6.031, 8.265], [8.643, 1.626, 9.202], [3.774, 10.405, 6.98], [4.408, 3.162, 13.012], [8.989, 4.593, 11.302], [4.245, 7.67, 8.212], [7.83, 5.786, 5.9], [5.406, 8.29, 10.811], [1.404, 4.589, 6.764], [5.386, 7.661, 13.556], [8.653, 5.641, 14.31], [8.938, 6.659, 6.754], [8.978, 0.225, 6.982], [1.892, 9.433, 10.555], [2.813, 1.052, 9.061], [10.33, 4.885, 10.426], [2.567, 0.397, 10.456], [2.08, 0.104, 13.401], [3.678, 5.645, 11.326], [8.729, 3.019, 11.435], [8.029, 9.513, 7.54], [5.229, 0.72, 15.447], [9.385, 1.554, 23.958], [4.137, 9.388, 22.857], [0.639, 7.949, 24.382], [5.886, 1.553, 23.959], [0.504, 3.212, 18.969], [9.385, 6.804, 23.957], [4.131, 9.531, 20.725], [2.387, 8.271, 22.565], [7.635, 9.391, 22.86], [2.387, 6.8, 23.954], [4.078, 4.344, 20.733], [0.633, 5.508, 24.324], [0.636, 4.137, 22.856], [9.289, 5.996, 20.211], [7.631, 5.51, 24.331], [2.468, 0.418, 20.191], [7.396, 6.9, 20.236], [7.637, 2.703, 24.384], [5.811, 9.336, 18.74], [5.887, 3.023, 22.569], [2.396, 6.941, 18.707], [7.638, 7.952, 24.385], [4.136, 7.949, 24.383], [7.635, 4.14, 22.859], [2.381, 4.028, 18.878], [7.204, 7.763, 18.154], [5.852, 0.188, 20.231], [7.733, 10.051, 20.658], [2.386, 3.021, 22.564], [4.134, 2.7, 24.383], [4.01, 8.16, 19.116], [7.631, 0.261, 24.333], [9.374, 0.301, 22.374], [0.66, 0.062, 15.759], [4.762, 3.045, 17.075], [0.639, 2.699, 24.382], [2.382, 0.296, 22.372], [2.312, 5.631, 20.246], [6.325, 1.82, 19.225], [4.046, 6.873, 20.646], [4.24, 3.011, 19.106], [5.438, 6.822, 18.512], [9.208, 7.662, 18.894], [0.172, 1.999, 13.288], [0.637, 9.387, 22.856], [9.385, 8.275, 22.569], [5.882, 0.3, 22.373], [0.633, 0.258, 24.326], [4.136, 4.138, 22.856], [2.383, 5.546, 22.372], [3.05, 1.418, 18.231], [0.87, 1.647, 20.176], [5.886, 6.801, 23.958], [5.88, 5.55, 22.371], [5.763, 5.744, 20.266], [0.604, 9.632, 20.722], [0.596, 6.879, 20.463], [4.137, 0.258, 24.328], [8.997, 2.274, 19.568], [5.887, 8.274, 22.57], [4.146, 1.545, 20.502], [9.374, 5.55, 22.372], [7.172, 0.345, 14.938], [9.541, 0.466, 20.277], [9.386, 3.025, 22.569], [2.386, 1.551, 23.956], [0.669, 8.276, 18.939], [4.136, 5.507, 24.327], [8.306, 0.581, 16.504], [7.765, 4.345, 20.586], [0.514, 4.405, 20.7], [4.402, 4.595, 12.295], [9.8, 4.901, 18.384], [3.119, 9.688, 16.252], [7.654, 7.968, 12.214], [10.036, 10.214, 18.433], [5.066, 3.378, 14.459], [1.539, 9.003, 15.914], [5.942, 6.876, 15.075], [8.42, 9.595, 14.091], [7.454, 3.187, 19.135], [9.292, 4.813, 15.569], [9.988, 0.676, 16.932], [4.283, 4.196, 15.813], [2.395, 9.462, 18.843], [7.036, 5.644, 14.462], [7.744, 6.071, 17.289], [2.899, 2.549, 13.205], [9.082, 1.756, 12.566], [5.905, 4.232, 18.979], [2.706, 3.394, 15.761], [3.379, 1.315, 16.124], [1.764, 8.05, 14.456], [0.198, 2.222, 17.263], [1.85, 8.591, 12.503], [0.626, 8.031, 16.958]]}, "run_times": ["melt and quench of 2 cells with the learned potential PET-MAD, 64 runs (169 atoms): 3,075 to 6,263 s each on 4 vCPUs (AMD EPYC, Intel Xeon).", "r²SCAN relaxation, 128 runs (169 atoms): 196 to 2,552 s each on 16 vCPUs (AMD EPYC, Intel Xeon).", "HSE06 single point, 4 runs (169 atoms): 433 to 587 s each on 16 vCPUs (AMD EPYC)."]}